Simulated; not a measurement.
{"property": "hyperfine couplings of a paramagnetic defect, as ESR and ENDOR would see them", "host": "zinc-blende GaAs", "formula": "GaAs", "defect": "N on a site of As next to a vacancy of Ga", "symbol": "N_As–v_Ga", "charge": -1, "spin_S": "1", "method": "Every coupling is calculated by DFT, and not measured, in the plane-wave PAW program VASP 6.6.1 (a patched build), with the tensors as in Szász, Hornos, Marsman and Gali (Phys. Rev. B 88, 075202). Each is under its method's name: the screened hybrid HSE06; DD-PBE0, an unscreened hybrid with a share of 1/ε∞ = 0.086 of exact exchange (with ε∞ from r²SCAN in our DFT code); the meta-GGA r²SCAN; or the GGA PBEsol. With less exact exchange a trapped carrier tends to spread further. The cell has 216 sites, on r²SCAN's lattice from our DFT code, with one mean-value k-point, a cutoff of 400 eV and the PAW files As_GW, Ga_GW and N. The starting structure and the spin came from an earlier search over sites, shapes and spins, in r²SCAN and HSE06 in our DFT code. HSE06 relaxed it at that spin, aiming at forces under 0.05 eV/Å. Each method was then made self-consistent at that one structure and spin, from HSE06's orbitals. To show the one k-point's error, which is probably smaller in the hybrids, PBEsol was also run on a 2×2×2 Monkhorst–Pack mesh. The contact term includes VASP's perturbative term for the core's polarisation at N, which VASP finds with a GGA's potential in every method. It leaves out the frozen core's polarisation at As and Ga. No quadrupole coupling is given for Ga, as the field gradient there depends too much on the PAW file or on spin–orbit coupling. No zero-field splitting is given, since this method can't give one for spins on heavier atoms or on separate anions. The calculation is scalar-relativistic, with no spin–orbit coupling, and so has no g shift and no orbital term. It has no vibrations either. Nuclear spins, moments and abundances are from EasySpin's table, after Stone (IAEA INDC(NDS)-0658 and 0650).", "lab_check": "For nuclei other than transition-metal guests' own, the method passed its check against 73 measured couplings of 45 centres: HSE06's median error in a coupling's size was 7%, with 65 within 30%. DD-PBE0's was 7%, r²SCAN's 10% and PBEsol's 19%. HSE06's median error in 16 measured quadrupole couplings' sizes was 8%, and 58 of 71 centres had the point group of their source's model. Signs weren't checked, and many of the measured values were read from abstracts or from others' tables. Another 8 measured centres have no finished calculation.", "known_error": "In tests in HSE06 on a few centres, the largest coupling of the atom with the most spin changed by up to 7% in a cell twice as large (5 centres, in SiC, AlN, Si₃N₄ and HfO₂), by up to 3% with a higher cutoff and finer grids (9 centres), and by under 1% when relaxed further (10). In the first two of those tests, weaker couplings changed by up to 11% and 6%. All of those were at the Γ point. For five more centres in smaller cells of InGaZnO₄, In₂O₃ and ZnO, three of them at a mean-value point, the higher cutoff and finer grids changed none by over 4%. In narrower gaps the spin reaches further, and the errors are larger: for Se⁺ in Si, in PBEsol, 512 sites on a mesh changed the nearest Si's coupling by about 20%, and a weaker one by over a factor of two. Each PAW file was tested on a few small radicals or free ions, against all-electron X2C in PySCF in the same functional, with the coupling's operator by our own code. Each isotope below has VASP's error in a for the worst test with s-like spin, and for the worst with pure p or d spin, whose a comes from polarisation alone, where there was such a test. Those errors are percentages of the all-electron HSE06 value, and a positive one lies on the side away from zero. With p or d spin, much of r²SCAN's and PBEsol's difference from HSE06 in a is this error in the core's treatment, so b and the atoms' spins compare the functionals more fairly. The field gradients weren't tested in that way. Quadrupole couplings of B, Zn, Ga, Ge and In may be somewhat off. Searching 61 defects again, with three times the random moves, found a lower state at 7 of their 183 stable charges (4%).", "definitions": "Couplings are for H = S·A·I, with the state's whole spin S, and include the sign of the isotope's magnetic moment. The isotropic part a is the contact term. The axial part b is half of the dipolar principal value of largest size, so an axial tensor has a + 2b along its axis and a − b across it. At g = 2, 28.0 MHz splits a line by 1 mT. Vzz is the electric field gradient's principal value of largest size, and η is |Vxx − Vyy|/|Vzz|. In the methods other than HSE06, b and Vzz are from the principal values whose axes lie nearest to HSE06's. An atom's spin is the net spin, in electrons, of all the space that is nearer to it than to any other atom, so a vacancy's is shared among its neighbours. The parts by angular momentum are those within its PAW sphere, which misses much of a diffuse orbital and can take in some of a neighbour's. Places are in Å from the defect's middle. They and the axes are in the Cartesian frame of the primitive cell below. A small v is a vacancy.", "notes": ["Another state, with Sz = 0, was relaxed too, and in HSE06 lies 0.02 eV above this one. That one has opposed spins, and so is a mixture of spin states, whose own energies usually lie further apart."], "structure_in_HSE06": {"in_words": "One N lies 0.46 Å from a 4-fold site of As, with 3 Ga at 1.92 Å. A 4-fold site of Ga is empty, 2.92 Å from the N.", "atoms_as_element_x_y_z_spin": ["N 0.84 -0.84 -0.84 0.01", "Ga 1.81 -1.81 0.51 0.00", "Ga -0.51 -1.81 -1.81 0.00", "Ga 1.81 0.51 -1.81 0.00", "As -2.12 2.12 -0.34 0.29", "As 0.44 2.23 2.20 0.46", "As -2.23 -0.44 2.20 0.46"]}, "spin_on_all_atoms_by_element": {"HSE06": {"As": 1.7, "Ga": 0.29, "N": 0.01}, "DD-PBE0": {"As": 1.66, "Ga": 0.32, "N": 0.03}, "r²SCAN": {"As": 1.69, "Ga": 0.28, "N": 0.03}, "PBEsol": {"As": 1.61, "Ga": 0.34, "N": 0.05}, "PBEsol on the mesh": {"As": 1.62, "Ga": 0.35, "N": 0.04}}, "isotopes": {"¹⁴N": {"I": "1", "γ/2π_MHz/T": 3.078, "Q_barn": 0.02044, "natural_abundance_percent": 99.632, "tests_on_radicals": {"with s-like spin": {"all_electron_a_in_HSE06_MHz": 127, "VASP's_error_percent": {"HSE06": 2, "r²SCAN": 13, "PBEsol": 5}}, "with pure p spin": {"all_electron_a_in_HSE06_MHz": 26.2, "VASP's_error_percent": {"HSE06": 6, "r²SCAN": 67, "PBEsol": 22}}, "VASP's_error_in_b_in_HSE06_percent": 3}}, "⁷⁵As": {"I": "3/2", "γ/2π_MHz/T": 7.315, "Q_barn": 0.314, "natural_abundance_percent": 100.0, "tests_on_radicals": {"with s-like spin": {"all_electron_a_in_HSE06_MHz": 1127, "VASP's_error_percent": {"HSE06": 2, "r²SCAN": -3, "PBEsol": 3}}, "with pure p spin": {"all_electron_a_in_HSE06_MHz": -25.0, "VASP's_error_percent": {"HSE06": 43, "r²SCAN": 218, "PBEsol": -30}}, "VASP's_error_in_b_in_HSE06_percent": 1}}, "⁶⁹Ga": {"I": "3/2", "γ/2π_MHz/T": 10.248, "Q_barn": 0.171, "natural_abundance_percent": 60.108, "tests_on_radicals": {"with s-like spin": {"all_electron_a_in_HSE06_MHz": 1783, "VASP's_error_percent": {"HSE06": 1, "r²SCAN": -4, "PBEsol": 1}}, "with pure p spin": {"all_electron_a_in_HSE06_MHz": -310, "VASP's_error_percent": {"HSE06": 6, "r²SCAN": 39, "PBEsol": 2}}, "VASP's_error_in_b_in_HSE06_percent": 3}}}, "about_the_shells": "No symmetry was imposed on the runs. The approximate point group has those of the crystal's operations that keep the nearby atoms within 0.07 Å (0.2 Å in a flexible network, if its bonds match), and the main spins and their couplings within 15%, in HSE06 or on a mesh if one was run. Spins and tensors are averaged over it, since the supercell and its k-point often have less symmetry than the defect. Where they split like nuclei by more than that, the group found is too low. A shell is the nuclei of one element that lie about as far from the defect's middle and whose principal values match within about 5% of the largest, by symmetry or by chance. Its values are their mean, and its place, neighbours and axis are those of one of them. Only the defect's own atoms, those with the most spin and the most strongly coupled are given, and none that lies nearly as close to the defect's image in the next cell. The values are for one frozen structure, whose spin can be gathered on fewer atoms than ESR finds. A real centre that hops or tunnels between like distortions shows their average, and one on another of the host's sites may differ.", "approximate_point_group": "Cs", "shells": [{"nucleus": "¹⁴N", "count": 1, "role": "the defect's own", "place_Å": "0.84 -0.84 -0.84", "from_the_nearest_atom_with_the_most_spin_Å": 4.34, "neighbours": "3 Ga at 1.92 Å", "spin_on_each_atom": {"HSE06": 0.011, "DD-PBE0": 0.028, "r²SCAN": 0.028, "PBEsol": 0.048, "PBEsol on the mesh": 0.035}, "spin_in_its_sphere_in_HSE06": {"p": 0.007}, "isotropic_a_MHz": {"HSE06": 0.04, "DD-PBE0": 0.31, "r²SCAN": 0.83, "PBEsol": 0.62, "PBEsol on the mesh": 0.42}, "core's_part_of_a_in_HSE06_MHz": -0.28, "axial_b_MHz": {"HSE06": 0.2, "DD-PBE0": 0.59, "r²SCAN": 0.59, "PBEsol": 1.01, "PBEsol on the mesh": 0.64}, "principal_values_in_HSE06_MHz": [0.43, -0.24, -0.06], "axis_of_b_in_HSE06": "-0.39 0.39 0.84", "quadrupole_coupling_eQVzz/h_MHz": {"HSE06": -3.54, "DD-PBE0": -3.28, "r²SCAN": -3.27, "PBEsol": -2.96, "PBEsol on the mesh": -3.01}, "η_in_HSE06": 0.03}, {"nucleus": "⁷⁵As", "count": 1, "place_Å": "-2.12 2.12 -0.34", "from_the_nearest_atom_with_the_most_spin_Å": 3.61, "neighbours": "3 Ga at 2.44 to 2.47 Å", "spin_on_each_atom": {"HSE06": 0.29, "DD-PBE0": 0.23, "r²SCAN": 0.24, "PBEsol": 0.15, "PBEsol on the mesh": 0.206}, "spin_in_its_sphere_in_HSE06": {"s": 0.026, "p": 0.143, "d": 0.001}, "isotropic_a_MHz": {"HSE06": 271, "DD-PBE0": 198, "r²SCAN": 225, "PBEsol": 126, "PBEsol on the mesh": 168}, "axial_b_MHz": {"HSE06": 45.6, "PBEsol": 19.9, "PBEsol on the mesh": 29.6}, "principal_values_in_HSE06_MHz": [362, 227, 224], "axis_of_b_in_HSE06": "0.52 -0.52 0.67", "quadrupole_coupling_eQVzz/h_MHz": {"HSE06": 54.6, "DD-PBE0": 40.6, "r²SCAN": 39.2, "PBEsol": 26.4, "PBEsol on the mesh": 21.3}, "η_in_HSE06": 0.35}, {"nucleus": "⁷⁵As", "count": 2, "role": "the one with the most spin in HSE06", "place_Å": "0.44 2.23 2.20", "neighbours": "3 Ga at 2.44 to 2.46 Å", "spin_on_each_atom": {"HSE06": 0.46, "DD-PBE0": 0.382, "r²SCAN": 0.405, "PBEsol": 0.302, "PBEsol on the mesh": 0.296}, "spin_in_its_sphere_in_HSE06": {"s": 0.021, "p": 0.229}, "isotropic_a_MHz": {"HSE06": 200, "DD-PBE0": 156, "r²SCAN": 179, "PBEsol": 136, "PBEsol on the mesh": 135}, "axial_b_MHz": {"HSE06": 74.5, "DD-PBE0": 60.8, "r²SCAN": 65.7, "PBEsol": 46.7, "PBEsol on the mesh": 45.0}, "principal_values_in_HSE06_MHz": [349, 127, 124], "axis_of_b_in_HSE06": "0.60 0.56 0.57", "quadrupole_coupling_eQVzz/h_MHz": {"HSE06": 85.0, "DD-PBE0": 54.9, "r²SCAN": 58.6, "PBEsol": 26.7, "PBEsol on the mesh": 30.3}, "η_in_HSE06": 0.17}, {"nucleus": "⁷⁵As", "count": 2, "place_Å": "3.37 2.25 5.05", "from_the_nearest_atom_with_the_most_spin_Å": 4.09, "neighbours": "4 Ga at 2.45 to 2.49 Å", "spin_on_each_atom": {"HSE06": 0.041, "DD-PBE0": 0.041, "r²SCAN": 0.043, "PBEsol": 0.038, "PBEsol on the mesh": 0.037}, "spin_in_its_sphere_in_HSE06": {"s": 0.002, "p": 0.023}, "isotropic_a_MHz": {"HSE06": 15.5, "DD-PBE0": 12.4, "r²SCAN": 16.6, "PBEsol": 11.6, "PBEsol on the mesh": 9.44}, "axial_b_MHz": {"HSE06": 7.87, "DD-PBE0": 7.75, "r²SCAN": 8.11, "PBEsol": 6.75, "PBEsol on the mesh": 6.6}, "principal_values_in_HSE06_MHz": [31.3, 7.97, 7.37], "axis_of_b_in_HSE06": "0.63 0.46 0.62", "quadrupole_coupling_eQVzz/h_MHz": {"HSE06": 14.3, "DD-PBE0": 12.6, "r²SCAN": 12.8, "PBEsol": 10.1, "PBEsol on the mesh": 10.1}, "η_in_HSE06": 0.44}, {"nucleus": "⁷⁵As", "count": 2, "place_Å": "-5.06 -3.38 2.25", "from_the_nearest_atom_with_the_most_spin_Å": 4.08, "neighbours": "4 Ga at 2.45 to 2.48 Å", "spin_on_each_atom": {"HSE06": 0.043, "DD-PBE0": 0.046, "r²SCAN": 0.046, "PBEsol": 0.045, "PBEsol on the mesh": 0.037}, "spin_in_its_sphere_in_HSE06": {"s": 0.001, "p": 0.025}, "isotropic_a_MHz": {"HSE06": 10.0, "DD-PBE0": 7.82, "r²SCAN": 12.5, "PBEsol": 8.96, "PBEsol on the mesh": 9.45}, "axial_b_MHz": {"HSE06": 8.66, "DD-PBE0": 8.84, "r²SCAN": 9.05, "PBEsol": 8.16, "PBEsol on the mesh": 6.55}, "principal_values_in_HSE06_MHz": [27.4, 1.66, 1.11], "axis_of_b_in_HSE06": "0.68 0.65 -0.34", "quadrupole_coupling_eQVzz/h_MHz": {"HSE06": 13.5, "DD-PBE0": 12.2, "r²SCAN": 12.3, "PBEsol": 9.03, "PBEsol on the mesh": 8.05}, "η_in_HSE06": 0.46}, {"nucleus": "⁶⁹Ga", "count": 2, "place_Å": "-0.87 3.67 3.66", "from_the_nearest_atom_with_the_most_spin_Å": 2.44, "neighbours": "4 As at 2.44 to 2.47 Å", "spin_on_each_atom": {"HSE06": 0.012, "DD-PBE0": 0.014, "r²SCAN": 0.011, "PBEsol": 0.015, "PBEsol on the mesh": 0.012}, "spin_in_its_sphere_in_HSE06": {"s": -0.003, "p": 0.003, "d": 0.007}, "isotropic_a_MHz": {"HSE06": -24.3, "DD-PBE0": -17.5, "r²SCAN": -18.7, "PBEsol": -9.74, "PBEsol on the mesh": -9.77}, "axial_b_MHz": {"HSE06": 1.85, "DD-PBE0": 1.89, "r²SCAN": 1.77, "PBEsol": 1.77, "PBEsol on the mesh": 1.25}, "principal_values_in_HSE06_MHz": [-26.9, -25.4, -20.6], "axis_of_b_in_HSE06": "-0.44 0.65 0.62"}, {"nucleus": "⁶⁹Ga", "count": 2, "place_Å": "-0.86 3.57 -1.89", "from_the_nearest_atom_with_the_most_spin_Å": 4.5, "neighbours": "4 As at 2.46 to 2.49 Å", "spin_on_each_atom": {"HSE06": 0.036, "DD-PBE0": 0.034, "r²SCAN": 0.033, "PBEsol": 0.028, "PBEsol on the mesh": 0.028}, "spin_in_its_sphere_in_HSE06": {"s": 0.002, "p": 0.021, "d": 0.005}, "isotropic_a_MHz": {"HSE06": 15.4, "DD-PBE0": 14.1, "r²SCAN": 14.3, "PBEsol": 15.0, "PBEsol on the mesh": 17.4}, "axial_b_MHz": {"HSE06": 5.18, "DD-PBE0": 4.87, "r²SCAN": 5.04, "PBEsol": 3.94, "PBEsol on the mesh": 3.62}, "principal_values_in_HSE06_MHz": [25.7, 10.7, 9.69], "axis_of_b_in_HSE06": "0.67 0.47 -0.57"}, {"nucleus": "⁷⁵As", "count": 2, "place_Å": "-5.09 -0.56 5.08", "from_the_nearest_atom_with_the_most_spin_Å": 4.06, "neighbours": "4 Ga at 2.45 to 2.47 Å", "spin_on_each_atom": {"HSE06": 0.038, "DD-PBE0": 0.041, "r²SCAN": 0.041, "PBEsol": 0.04, "PBEsol on the mesh": 0.035}, "spin_in_its_sphere_in_HSE06": {"s": 0.001, "p": 0.022}, "isotropic_a_MHz": {"HSE06": 8.26, "DD-PBE0": 5.98, "r²SCAN": 9.93, "PBEsol": 6.69, "PBEsol on the mesh": 7.04}, "axial_b_MHz": {"HSE06": 7.65, "DD-PBE0": 7.99, "r²SCAN": 8.17, "PBEsol": 7.32, "PBEsol on the mesh": 6.31}, "principal_values_in_HSE06_MHz": [23.6, 0.78, 0.46], "axis_of_b_in_HSE06": "0.68 0.39 -0.62", "quadrupole_coupling_eQVzz/h_MHz": {"HSE06": 9.36, "DD-PBE0": 8.94, "r²SCAN": 9.09, "PBEsol": 6.92, "PBEsol on the mesh": 5.24}, "η_in_HSE06": 0.86}], "agreement_between_methods": {"about": "Each is against HSE06. The overlap is 1 − Σ|s − s′|/Σ(|s| + |s′|) over all atoms, and is 1 where their spins are the same. The counts and the mean are over the shells above that have a principal value of 5 MHz or more in HSE06, and the mean is of the changes' sizes, in the principal value whose axis lies nearest to that of HSE06's largest.", "DD-PBE0": {"overlap_of_the_atoms'_spins": 0.88, "shells_with_the_same_sign_of_a": "7 of 7", "same_strongest_shell": false, "mean_change_in_the_largest_principal_value_percent": 15}, "r²SCAN": {"overlap_of_the_atoms'_spins": 0.91, "shells_with_the_same_sign_of_a": "7 of 7", "same_strongest_shell": false, "mean_change_in_the_largest_principal_value_percent": 12}, "PBEsol": {"overlap_of_the_atoms'_spins": 0.74, "shells_with_the_same_sign_of_a": "7 of 7", "same_strongest_shell": false, "mean_change_in_the_largest_principal_value_percent": 28}}, "host_crystal": {"space_group": "F-43m", "primitive_cell_Å": ["2.8340 -2.8341 0.0000", "-2.8340 0.0000 -2.8340", "2.8340 2.8341 0.0000"], "supercell_matrix": [[3, 6, 3], [3, 0, 3], [3, 0, -3]], "nearest_image_Å": 17}, "run_times": ["a rough start in PBEsol or PBEsol+U, an HSE06 relaxation, and the couplings in HSE06 and then in the three other methods, and in PBEsol on a mesh, in VASP (215 atoms): 11,206 s on 32 vCPUs (AMD EPYC).", "a rough start in PBEsol or PBEsol+U and an HSE06 relaxation of the other state, in VASP (215 atoms): 5,162 s on 32 vCPUs (AMD EPYC)."]}